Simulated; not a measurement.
{"formula": "KCa12Si4O18(SO4)2F", "space_group": "R-3m", "property": "band gap under pressure", "method": {"name": "r²SCAN, from cells of slightly less and more volume with the shape and atoms relaxed, at 0 K", "program": "dft", "known_error": "In our tests of r²SCAN on nine mostly stiff crystals without moments, the gap's dE/d ln V was on average 1.0 eV from the measured one and its dE/dP 7 meV per GPa, though a soft crystal's error per GPa can be many times that."}, "notes": ["The remaining notes are on the crystal's structure and ground state.", "The gap in r²SCAN is typically 20 to 30% too narrow, by our tests."], "values": {"gap_slope_with_pressure_meV_per_GPa": 38.4, "gap_slope_with_log_volume_eV": -3.49, "least_direct_gap_slope_with_log_volume_eV": -3.43, "hydrostatic_bulk_modulus_GPa": 91.1}, "structure": {"cell": {"a": 7.178, "c": 40.998}, "sites": [["K", "3a", 0, 0, 0], ["Ca", "18h", 0.1544, 0.8456, 0.5337], ["Ca", "18h", 0.1575, 0.8425, 0.3982], ["Si", "6c", 0, 0, 0.0828], ["Si", "6c", 0, 0, 0.2041], ["S", "6c", 0, 0, 0.3233], ["O", "6c", 0, 0, 0.1232], ["O", "6c", 0, 0, 0.2446], ["O", "6c", 0, 0, 0.3597], ["O", "6c", 0, 0, 0.4318], ["O", "18h", 0.1119, 0.8881, 0.6891], ["O", "18h", 0.1256, 0.8744, 0.1921], ["O", "18h", 0.1263, 0.8737, 0.0727], ["F", "3b", 0, 0, 0.5]], "relaxed_in": "r²SCAN", "starting_structure": "a measured one from the Crystallography Open Database"}, "ground_state": {"method": "r²SCAN", "program": "dft", "energy_above_hull_meV_per_atom": 0, "band_gap_eV": 4.97, "magnetic_order": "none"}, "notes_on_the_results": {"notes": ["With 2% less and more volume (steps of 0.02 in ln V), and the shape and atoms relaxed, the pressure changes by +1.91 and −1.73 GPa, which is a bulk modulus of 91.1 GPa. Each 1% of volume changes a by 0.26% and c by 0.48%.", "The r²SCAN gap changes by +71 meV when squeezed and by −69 meV when stretched, so dE/d ln V is −3.49 eV and dE/dP is 38.4 meV per GPa.", "The least direct gap changes by +70 meV when squeezed and by −68 meV when stretched, so its dE/d ln V is −3.43 eV and its dE/dP is 37.7 meV per GPa."]}, "run_times": {"this_property": ["r²SCAN relaxation in a fixed cell, 5 runs (46 atoms, 81 k-points): from 38 s (2 steps) to 86 s (6 steps) on 16 vCPUs (Intel Xeon), summing to 5.0 min.", "r²SCAN single point with band energies, 3 runs (46 atoms, 25 k-points, bands at 9 k-points): 15 to 18 s each on 16 vCPUs (Intel Xeon), summing to 49 s.", "Together these used 93 vCPU-minutes."]}}